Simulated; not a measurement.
{"formula": "P2Te4O13", "space_group": "P2_1/c", "property": "effective masses", "method": {"name": "r²SCAN+rVV10 without spin–orbit coupling or phonons, as the bare bands' conductivity masses, averaged over each edge's carriers at 300 K", "program": "The DFT code and BoltzTraP2 26.3.1"}, "notes": ["A carrier's mass is the harmonic mean over directions.", "The distance to the next band is the least at one k-point, among the states within 0.1 eV of the edge.", "Spin–orbit coupling on its heavy atoms can change the masses markedly.", "Coordinates of k are in the reciprocal axes of the conventional cell.", "The remaining notes are on the crystal's structure and ground state.", "The gap in r²SCAN+rVV10 is typically 20 to 30% too narrow, by our tests."], "caution": "Some of these results are doubtful; see the notes after them.", "values": {"electron_mass_mₑ": 5.8, "electron_masses_by_direction_mₑ": {"at 2° from a": 3.0, "along b": 8.8, "at 2° from the normal to the ab plane": 15}, "electron_mass_within_layers_mₑ": 7.7, "electron_density_of_states_mass_mₑ": 5.7, "effective_density_of_conduction_states_at_300_K_per_cm3": 3.4e+20, "conduction_bottom_at": "zone-boundary point k = (0.5, 0, 0)", "distance_to_the_next_conduction_band_eV": 0.0, "hole_mass_mₑ": 2.7, "hole_masses_by_direction_mₑ": {"at 24° from the normal to the bc plane": 1.8, "along b": 2.4, "at 4° from [10−1]": 6.6}, "hole_mass_within_layers_mₑ": 2.1, "hole_density_of_states_mass_mₑ": 2.4, "effective_density_of_valence_states_at_300_K_per_cm3": 9.6e+19, "valence_top_at": "zone-boundary point k = (0.5, 0, 0)", "distance_to_the_next_valence_band_eV": 0.0}, "structure": {"cell": {"a": 11.198, "b": 4.645, "c": 22.442, "beta": 117.17}, "sites": [["P", "4e", 0.1365, 0.2425, 0.4426], ["P", "4e", 0.3025, 0.2184, 0.1775], ["Te", "4e", 0.0091, 0.6916, 0.8106], ["Te", "4e", 0.1821, 0.737, 0.5598], ["Te", "4e", 0.3491, 0.7009, 0.925], ["Te", "4e", 0.4778, 0.1979, 0.8491], ["O", "4e", 0.0113, 0.0642, 0.3982], ["O", "4e", 0.0414, 0.6677, 0.2346], ["O", "4e", 0.1057, 0.1291, 0.9982], ["O", "4e", 0.1653, 0.0208, 0.9042], ["O", "4e", 0.182, 0.0141, 0.1292], ["O", "4e", 0.194, 0.5615, 0.8473], ["O", "4e", 0.2585, 0.0398, 0.4794], ["O", "4e", 0.2702, 0.1856, 0.7322], ["O", "4e", 0.3073, 0.0259, 0.6334], ["O", "4e", 0.3505, 0.5921, 0.5721], ["O", "4e", 0.4036, 0.6558, 0.3555], ["O", "4e", 0.4349, 0.0536, 0.203], ["O", "4e", 0.4353, 0.1551, 0.4246]], "relaxed_in": "r²SCAN+rVV10", "starting_structure": "a measured one from the Crystallography Open Database"}, "ground_state": {"method": "r²SCAN+rVV10", "program": "dft", "energy_above_hull_meV_per_atom": 0, "magnetic_order": "none"}, "notes_on_the_results": {"on_the_method": {"known_error": "We have no test on bands as narrow as its electrons', whose masses depend strongly on the functional, and whose real carriers often hop as small polarons, while in our tests the holes' masses of nine semiconductors were 13% off HSE06's."}}, "run_times": {"this_property": ["r²SCAN+rVV10 single point with band energies, 6 runs (76 atoms, 10 k-points): from 25 s (bands at 12 k-points) to 5.6 min (bands at 320 k-points) on 16 vCPUs (AMD EPYC), summing to 17 min.", "BoltzTraP2, band interpolation and Boltzmann transport (76 atoms, 10 bands, 315 irreducible k-points): 11 s on 4 vCPUs (Intel Xeon).", "Together these used 4.6 vCPU-hours."]}}